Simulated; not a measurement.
{"title": "On fluorinated β-Ga₂O₃(010), with 11.6 F per nm², one Ga atom takes 1 en", "sort": "ligand addition", "process": "A model of a step in thermal atomic layer etching. Materials and reagents are varied systematically, so this pair needn't be a known or workable etch.", "surface": "fluorinated β-Ga₂O₃(010), with 11.6 F per nm². The reacting atom is one of the top Ga atoms, chosen for its bonds to F. It starts with 3 F and 2 O as neighbours, of which no F is terminal.", "notation": "Each energy is that of its equation's right side less the left, so it's negative where energy is released. What isn't in square brackets is a gas. en is ethylenediamine.", "series": [{"series": "On fluorides and fluorinated surfaces, a metal atom takes 1 en", "what_changes": "the surface", "here": "fluorinated β-Ga₂O₃(010), with 11.6 F per nm²"}, {"series": "On fluorinated β-Ga₂O₃(010), with 11.6 F per nm², one Ga atom takes 1 of a neutral base", "what_changes": "the ligand", "here": "en"}], "method": {"slab": "The slab was cut from the bulk crystal, with 6 planes, of which the lowest 2 are held. Some of the top layer's O were each exchanged for two F, at places that were sought with the learned potential PET-MAD and ranked in r²SCAN+rVV10. Its back has the same ending, which is held too. For this record DFT relaxed all but the 48 held atoms of the slab's 136 (Ga₄₈O₅₆F₃₂), in a periodic cell of 11.59 by 12.21 Å at 104° (1.37 nm²) that is 30 Å high.", "dft": "Plane-wave PAW DFT in our DFT code, with a cutoff of 570 eV (around which the plane waves fade out), the Γ point alone, Gaussian smearing of 0.02 eV and a dipole correction. Each gas is one molecule in a box, at the same cutoff. Structures were converged on r²SCAN+rVV10's own forces, to 0.03 eV/Å unless a doubt says otherwise, by our optimiser, in which a learned potential only chooses the next point. Each energy is then a single point with a search for lower electronic states, magnetic ones included. The values in HSE06-D3(BJ), rev-vdW-DF2, RPBE and ωB97M-V are such single points on r²SCAN+rVV10's structures, and not those methods' own minima or saddles. RPBE has no dispersion term, so can put a state that dispersion binds, as it does a large adsorbed molecule, far too high.", "search": "Each changed surface was searched with the potential PET-MAD-S 1.6, learned from r²SCAN without spin, with D3(BJ) added, in 144 to 624 relaxations from random starts, short hot dynamics, ligands placed anew and hops of anions. Only forms in which every ligand is whole and bonded to the reacting atom, and no other metal atom has moved by over 1.6 Å, were counted. Those counts include a deeper search, from new starts and with more moves of anions, for the surface without its Ga atom and 3 F. The vacancy was also searched without the limit on moves. Molecules' shapes and spins were searched with the learned potential OrbMol-v2. DFT relaxed the lowest one or few of each, and its own lowest is given. A lower form may exist."}, "known_errors": ["This sort of step hasn't been checked against measurements on surfaces.", "A search with twice the effort and another seed led DFT to a form of one of the changed surfaces over 0.1 eV lower in 11 of 46 repeated cases (by up to 1.33 eV). Those repeats were made without any deeper search. On halides, slabs with 1.5 to 2.1 times the atoms changed 12 cases' energies by 0.076 eV on average (2.1% of their mean size), and by at most 0.22. VASP, on the same structures and where it found the same total moments, changed 26 cases' energies by 0.035 eV on average (1.3% of their mean size), and by at most 0.18. A finer k-mesh changed 24 cases' energies by 0.007 eV on average (0.2% of their mean size), and by at most 0.08.", "With two or more ligands on the atom, one search alone can miss a far lower form. ", "Molecules and crystals passed our check of the changes between like cases, against measured or tabulated enthalpies, which include the vibrations that these energies lack. r²SCAN+rVV10's mean errors, with their shares of the enthalpies' mean size, were 0.17 eV (5%) for 19 sublimations of halides, 0.10 eV (9%) for 13 gaseous dimers and adducts, 0.31 eV (33%) for 9 gas reactions that each exchange two to four F for Cl (half of it from InF₃ alone) and 0.33 eV (35%) for 4 reactions that form gaseous acetylacetonates. In the first two groups its values mostly lie above the enthalpies. On r²SCAN+rVV10's structures the four shares were 4, 8, 50 and 52% in HSE06-D3(BJ); 11, 10, 39 and 46% in rev-vdW-DF2; 43, 42, 41 and 53% in RPBE; 4, 5, 35 and 24% in ωB97M-V.", "Energies are electronic ones, extrapolated to no smearing, with no zero-point, thermal or entropy terms and no spin–orbit coupling. They hold for this slab and coverage, and the slab's size wasn't varied for this case.", "These are differences between minima. No barrier was calculated, nor any decomposition of the ligands, and each gas is the one written molecule, though some would condense or form larger ones."], "values": [{"quantity": "energy to take up the last ligand", "definition": "[the starting surface] + en → [the surface with 1 en on its Ga atom]", "eV": {"r²SCAN+rVV10": -3.42, "HSE06-D3(BJ)": -3.22, "rev-vdW-DF2": -3.06, "RPBE": -1.74, "ωB97M-V": -3.35}, "agreement": "The 4 methods with dispersion agree on the sign, and span 0.36 eV, or 11% of r²SCAN+rVV10's value. RPBE, without dispersion, has the same sign as r²SCAN+rVV10."}, {"quantity": "energy for the atom to leave with its ligands", "definition": "[the surface with 1 en on its Ga atom] → [the surface without its Ga atom and 3 F] + GaF₃(en)", "eV": {"r²SCAN+rVV10": 6.22, "HSE06-D3(BJ)": 5.56, "rev-vdW-DF2": 5.14, "RPBE": 2.52, "ωB97M-V": 6.19}, "agreement": "The 4 methods with dispersion agree on the sign, and span 1.08 eV, or 17% of r²SCAN+rVV10's value. RPBE, without dispersion, has the same sign as r²SCAN+rVV10."}, {"quantity": "energy for the atom to leave as its plain halide", "definition": "[the starting surface] → [the surface without its Ga atom and 3 F] + GaF₃", "eV": {"r²SCAN+rVV10": 4.97, "HSE06-D3(BJ)": 4.35, "rev-vdW-DF2": 3.98, "RPBE": 2.21, "ωB97M-V": 4.9}, "agreement": "The 4 methods with dispersion agree on the sign, and span 0.99 eV, or 20% of r²SCAN+rVV10's value. RPBE, without dispersion, has the same sign as r²SCAN+rVV10."}, {"quantity": "energy of the whole removal from this site", "definition": "[the starting surface] + en → [the surface without its Ga atom and 3 F] + GaF₃(en)", "eV": {"r²SCAN+rVV10": 2.8, "HSE06-D3(BJ)": 2.34, "rev-vdW-DF2": 2.08, "RPBE": 0.78, "ωB97M-V": 2.85}, "agreement": "The 4 methods with dispersion agree on the sign, and span 0.77 eV, or 28% of r²SCAN+rVV10's value. RPBE, without dispersion, has the same sign as r²SCAN+rVV10."}, {"quantity": "energy of the vacancy's healing", "definition": "[the surface without its Ga atom and 3 F] → [the surface without its Ga atom and 3 F, with its other metal atoms free to change sites]", "eV": {"r²SCAN+rVV10": -1.22, "HSE06-D3(BJ)": -1.05, "rev-vdW-DF2": -0.94, "RPBE": -0.64, "ωB97M-V": -1.12}, "agreement": "The 4 methods with dispersion agree on the sign, and span 0.28 eV, or 23% of r²SCAN+rVV10's value. RPBE, without dispersion, has the same sign as r²SCAN+rVV10."}], "notes": ["The energies of leaving and removal are to the vacancy at the atom's own site. Adding the energy of healing gives them once its neighbours have moved."], "states": {"about": "All of these are r²SCAN+rVV10's, unless a key names another method. An atom's number is its place in the cell, and a bonded neighbour is any atom within about 1.3 times the sum of the covalent radii. A slab's gap and edges are those of the whole thin slab at its k-points, surface states and underside included, so they aren't the material's own. Where a molecule has no bound empty level, its LUMO is a state of its box. The dipole is the whole cell's, and is positive where its positive end is on top. Numbers differ from state to state. Positions are those of the reacting atom, its ligands and their bonded neighbours, or of the atoms around a vacancy, with the vacuum along +z.", "each": [{"state": "the starting surface", "formula": "Ga₄₈O₅₆F₃₂", "bonded_neighbours_Å": {"Ga125": "O102 1.85, O116 1.87, F109 1.93, F131 1.94, F129 1.98"}, "bonds_that_tie_it_to_the_surface_Å": {"Ga125": [1.85, 1.87, 1.93, 1.94, 1.98]}, "bader_charges_e": {"Ga125": 2.11}, "gap_eV": {"r²SCAN+rVV10": 3.34, "HSE06-D3(BJ)": 4.58}, "band_edges_from_the_vacuum_eV": {"r²SCAN+rVV10": {"highest_filled": -8.92, "lowest_empty": -5.59}, "HSE06-D3(BJ)": {"highest_filled": -9.83, "lowest_empty": -5.24}}, "dipole_e_Å": 0.0, "positions_Å": "O102 4.33 -0.01 13.62; F109 5.69 2.14 14.81; O116 2.88 2.11 14.84; Ga125 4.26 0.91 15.23; F129 5.79 0.00 16.08; F131 2.89 0.00 16.27"}, {"state": "the surface with 1 en on its Ga atom", "formula": "Ga₄₈C₂H₈N₂O₅₆F₃₂", "other_starts_relaxed_by_dft_lie_higher_by_eV": [0.1, 0.1, 0.1], "bonded_neighbours_Å": {"Ga125": "O116 1.86, O102 1.90, F109 1.97, F131 2.04, F129 2.29, N140 2.02"}, "bonds_that_tie_it_to_the_surface_Å": {"Ga125": [1.86, 1.9, 1.97, 2.04, 2.29]}, "ligands'_bonds_to_metal_atoms_Å": ["en: N137–Ga118 2.05, N140–Ga125 2.02"], "rise_from_its_starting_place_Å": 0.15, "bader_charges_e": {"Ga125": 2.05, "N137": -1.11, "N140": -1.14, "sum over the ligands": 0.37}, "gap_eV": {"r²SCAN+rVV10": 3.38, "HSE06-D3(BJ)": 4.63}, "band_edges_from_the_vacuum_eV": {"r²SCAN+rVV10": {"highest_filled": -7.28, "lowest_empty": -3.89}, "HSE06-D3(BJ)": {"highest_filled": -8.17, "lowest_empty": -3.54}}, "dipole_e_Å": 1.24, "positions_Å": "O102 4.34 0.03 13.75; F109 5.78 2.07 14.82; O116 2.84 2.12 14.82; Ga118 3.08 4.00 14.96; Ga125 4.22 1.01 15.38; F129 6.04 -0.11 16.22; F131 2.77 -0.09 16.28; N137 1.85 4.02 16.60; C138 2.55 3.64 17.86; C139 3.06 2.20 17.93; N140 4.33 1.89 17.19; H141 1.07 3.39 16.42; H142 1.44 4.95 16.71; H143 3.35 4.36 18.02; H144 1.83 3.74 18.69; H145 2.29 1.52 17.58; H146 3.23 1.99 18.98; H147 4.81 2.78 16.96; H148 4.95 1.33 17.77"}, {"state": "en", "formula": "C₂H₈N₂", "other_starts_relaxed_by_dft_lie_higher_by_eV": [0.15], "bader_charges_e": {"N4": -1.04}}, {"state": "the surface without its Ga atom and 3 F", "formula": "Ga₄₇O₅₆F₂₉", "other_starts_relaxed_by_dft_lie_higher_by_eV": [0.31], "bonded_neighbours_Å": {"Ga125": "F129 1.74, O103 1.90, O102 1.94, O115 1.96, O113 2.07", "O115": "Ga117 1.78, Ga99 1.89, Ga125 1.96", "O102": "Ga81 1.84, Ga98 1.87, Ga125 1.94", "Ga117": "F131 1.72, F110 1.94, O115 1.78, O90 1.88", "F129": "Ga125 1.74", "F127": "Ga124 1.72", "Ga97": "O112 1.91, O101 1.92, O85 1.93, O105 2.07, O73 2.13, F110 1.94", "Ga124": "F127 1.72, F109 1.87, O114 1.83, O101 1.87"}, "gap_eV": {"r²SCAN+rVV10": 3.19, "HSE06-D3(BJ)": 4.46}, "dipole_e_Å": -0.48, "positions_Å": "Ga97 4.27 13.74 13.60; O102 1.35 11.76 13.66; O115 -0.17 13.72 14.86; Ga117 1.11 14.94 15.05; Ga124 4.48 10.82 15.21; Ga125 -0.06 11.77 14.98; F127 4.19 11.77 16.62; F129 -0.16 11.69 16.72"}, {"state": "GaF₃(en)", "formula": "GaC₂H₈N₂F₃", "bonded_neighbours_Å": {"Ga1": "F4 1.78, F3 1.78, F2 1.79, N8 2.10, N5 2.24"}, "bader_charges_e": {"Ga1": 2.04, "F2": -0.77, "F3": -0.77, "F4": -0.76, "N5": -1.1, "N8": -1.11}, "homo_lumo_gap_eV": {"r²SCAN+rVV10": 6.48, "HSE06-D3(BJ)": 7.07}, "positions_Å": "Ga1 7.05 8.46 7.92; F2 6.10 7.28 6.97; F3 6.80 10.00 7.08; F4 6.63 8.09 9.61; N5 8.76 9.56 8.86; C6 10.00 9.23 8.17; C7 9.99 7.74 7.85; N8 8.73 7.44 7.16; H9 8.77 9.30 9.84; H10 8.50 10.53 8.77; H11 10.02 9.81 7.23; H12 10.90 9.49 8.73; H13 10.86 7.46 7.27; H14 10.00 7.17 8.78; H15 8.46 6.46 7.20; H16 8.76 7.69 6.18"}, {"state": "GaF₃", "formula": "GaF₃", "bonded_neighbours_Å": {"Ga1": "F4 1.72, F2 1.72, F3 1.72"}, "bader_charges_e": {"Ga1": 2.07, "F4": -0.69}}, {"state": "the surface without its Ga atom and 3 F, with its other metal atoms free to change sites", "formula": "Ga₄₇O₅₆F₂₉", "other_starts_relaxed_by_dft_lie_higher_by_eV": [0.27, 0.5], "bonded_neighbours_Å": {"Ga124": "O112 1.88, O114 1.89, O102 1.91, O103 1.95, F127 1.94", "O114": "Ga116 1.81, Ga124 1.89, Ga99 1.94", "O102": "Ga81 1.82, Ga98 1.89, Ga124 1.91", "Ga116": "F130 1.72, F126 1.92, O114 1.81, O90 1.85", "F127": "Ga125 1.87, Ga124 1.94", "Ga97": "O85 1.89, O111 1.89, O101 1.93, O105 2.02, O73 2.20, F126 1.94", "Ga98": "O86 1.87, O112 1.88, O102 1.89, O107 1.96, O74 1.98", "Ga125": "F128 1.86, F127 1.87, F110 1.90, F109 1.90, O103 2.02, O104 2.03"}, "gap_eV": {"r²SCAN+rVV10": 3.37, "HSE06-D3(BJ)": 4.61}, "dipole_e_Å": -0.31}]}, "run_times": ["r²SCAN+rVV10 relaxation in our DFT code, with the learned potential PET-MAD choosing the steps, 11 runs (132 to 148 atoms): 33 to 338 s each on 16 vCPUs (AMD EPYC, Intel Xeon).", "r²SCAN+rVV10 single point in our DFT code, with a search for lower electronic states, 11 runs (132 to 148 atoms): 56 to 169 s each on 16 vCPUs (AMD EPYC, AMD EPYC 9755, Intel Xeon, Intel Xeon 6975P-C).", "search for low forms with the learned potential PET-MAD and D3(BJ), 3 runs (132 to 148 atoms): 1,180 to 3,575 s each on 16 vCPUs (AMD EPYC, Intel Xeon).", "search for low forms with the learned potential PET-MAD and D3(BJ), 3 runs (132 to 136 atoms): 1,759 to 1,982 s each on 32 vCPUs (AMD EPYC, Intel Xeon).", "rev-vdW-DF2 single point in our DFT code, with a search for lower electronic states, 4 runs (132 to 148 atoms): 44 to 187 s each on 16 vCPUs (AMD EPYC, Intel Xeon).", "RPBE single point in our DFT code, with a search for lower electronic states, 4 runs (132 to 148 atoms): 32 to 119 s each on 16 vCPUs (AMD EPYC, Intel Xeon).", "HSE06-D3(BJ) single point in our DFT code, with a search for lower electronic states, 3 runs (132 to 136 atoms): 14 to 20 s each on one H200.", "ωB97M-V single point in our DFT code, with a search for lower electronic states, 3 runs (132 to 136 atoms): 28 to 46 s each on one H200.", "HSE06-D3(BJ) single point in our DFT code, with a search for lower electronic states (148 atoms): 677 s on 16 vCPUs (AMD EPYC 9755).", "ωB97M-V single point in our DFT code, with a search for lower electronic states (148 atoms): 1,954 s on 16 vCPUs (Intel Xeon).", "search for a molecule's low forms with the learned potential OrbMol-v2, 3 runs (4 to 16 atoms): 16 to 37 s each on 8 vCPUs (AMD EPYC).", "r²SCAN+rVV10 relaxation of a molecule in our DFT code, with the learned potential OrbMol-v2 choosing the steps, 4 runs (4 to 16 atoms): 16 to 52 s each on 16 vCPUs (AMD EPYC, Intel Xeon).", "r²SCAN+rVV10 single point of a molecule in our DFT code, with a search for lower electronic states, 4 runs (4 to 16 atoms): 29 to 159 s each on 8 vCPUs (AMD EPYC, Intel Xeon).", "rev-vdW-DF2 single point of a molecule in our DFT code, with a search for lower electronic states, 3 runs (4 to 16 atoms): 20 to 104 s each on 8 vCPUs (AMD EPYC, Intel Xeon).", "RPBE single point of a molecule in our DFT code, with a search for lower electronic states, 3 runs (4 to 16 atoms): 10 to 57 s each on 8 vCPUs (AMD EPYC, Intel Xeon).", "HSE06-D3(BJ) single point of a molecule in our DFT code, with a search for lower electronic states, 2 runs (4 to 12 atoms): 23 to 32 s each on 8 vCPUs (AMD EPYC).", "ωB97M-V single point of a molecule in our DFT code, with a search for lower electronic states, 2 runs (4 to 12 atoms): 61 to 86 s each on 8 vCPUs (AMD EPYC).", "HSE06-D3(BJ) single point of a molecule in our DFT code, with a search for lower electronic states (16 atoms): 11 s on one H100.", "ωB97M-V single point of a molecule in our DFT code, with a search for lower electronic states (16 atoms): 17 s on one H100."]}